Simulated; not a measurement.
{"series": "A vacancy of N, in a stack of amorphous Al₂O₃ between TaN(001) electrodes, by its depth", "what_changes": "its depth", "about": "These values are gathered from the members' own records, and the series may have further members that aren't given here. A pair of members is compared in the methods that have both. The methods disagree on it if two put it in opposite orders, each by more than any stated margin, and it's otherwise too close to tell if one is within that margin. Signs are counted likewise. A percentage is null where the mean size is within the margin. Agreement between methods doesn't show that they're right.", "quantities": [{"quantity": "the formation energy at the electrode's Fermi level, with atoms from their elements, in eV"}, {"quantity": "the shift of the electron barrier at the nearer interface, in eV", "methods_and_checks": ["Plane-wave PAW DFT, with waves that fade out about a cutoff of 510 eV and end at 561, a shifted 2×2×1 k-mesh and 0.2 eV of Gaussian smearing, extrapolated to none. The meta-GGA r²SCAN relaxed all the atoms, and so did the screened hybrid HSE06 for a defect that was put over 3.5 Å into the oxide. The other values, with the meta-GGA LAK's and the GGA PBEsol's, are single points on r²SCAN's structures. Each functional's last run had a search for lower electronic states, and a free spin unless a note says otherwise. A hybrid gives the oxide the widest gap of these, and is the least suited to the metal. Against 10 measured barriers for electrons, in stacks with stoichiometric interfaces, HSE06 was 1.34 eV off on average (42% of their size), mostly too low. That failed our check, as it did no better between like cases than predicting no change. Against 8 measured barriers for electrons, in stacks with oxidised interfaces, HSE06 was 0.80 eV off on average (25% of their size), mostly too low. That failed our check, as it did no better between like cases than predicting no change. A defect's shift of the barrier had the measured sign in 9 of 9 cases in HSE06, as a median over sites, though 7 of those medians were under 0.1 eV. No formation energy or size of a shift was checked. The members also differ in their sites' own bonding. The cell is neutral, so any charge on the defect comes from the electrodes, whose Fermi level sets it. Every value is for this cell's 8.0 × 10¹³ defects per cm², with no correction to a lone defect. Inside the oxide that density favours smaller charges, lowers a positive defect's levels and raises a negative one's. No value has vibrations or temperature. "], "members": [{"member": "4.4 Å inside the electrode from interface 1, where N56 had six Ta", "note": "The clean oxide has filled states of its own in its gap, 1.7 eV under the Fermi level in r²SCAN.", "LAK": 0.05, "r²SCAN": 0.05, "PBEsol": 0.05}, {"member": "in the electrode's outer plane at interface 1, where N115 had five Ta and one Al", "note": "In r²SCAN the bonding also changed over 5 Å from the defect (Al151–O295), which is particular to this model, and the bands' shifts include that dipole. The barrier's shift is this form's, and not the defect's in general. In r²SCAN another form is as low, within 0.01 eV, and at this cell's density shifts it by +0.18 eV instead of +0.02. The defect's forces on r²SCAN's structure reach 0.6 eV/Å in PBEsol, so a relaxation of its own would lower that energy. The clean oxide has filled states of its own in its gap, 1.7 eV under the Fermi level in r²SCAN.", "LAK": 0.03, "r²SCAN": 0.02, "PBEsol": 0.01}], "agreement": {"margin": 0.02, "all methods": {"on_each_member's_sign": {"agree": 1, "disagree": 0, "too_close_to_tell": 1}, "on_each_pair's_order": {"agree": 0, "disagree": 0, "too_close_to_tell": 1}}}}]}